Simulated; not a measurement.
{"formula": "CaZnAsF", "space_group": "P4/nmm", "property": "spin–orbit splittings at the band edges", "method": {"name": "r²SCAN with spin–orbit coupling", "program": "dft", "known_error": "In our tests on 11 semiconductors with no atom heavier than tellurium, r²SCAN's split-off energies were typically 5% under the measured ones (in Carrier and Wei, arXiv:cond-mat/0403409), while its gaps are usually too narrow, and its spin splittings have had only one test against measurement (Sakano et al., arXiv:1205.3005)."}, "notes": ["The bands, and so the gap, were made self-consistent with spin–orbit coupling, with no atom moved.", "The crystal has an inversion, which with time reversal keeps every level twofold, so no band's spins are split.", "The remaining notes are on the crystal's structure and ground state.", "The gap in r²SCAN is typically 20 to 30% too narrow, by our tests."], "structure": {"origin_choice": 2, "cell": {"a": 3.972, "c": 8.783}, "sites": [["Ca", "2c", 0.25, 0.25, 0.3562], ["Zn", "2a", 0.75, 0.25, 0], ["As", "2c", 0.25, 0.25, 0.8196], ["F", "2b", 0.75, 0.25, 0.5]], "relaxed_in": "r²SCAN", "starting_structure": "a calculated one from the Alexandria database"}, "values": {"r²SCAN_gap_without_the_coupling_eV": 1.49, "r²SCAN_gap_with_the_coupling_eV": 1.41, "valence_top_at": "Γ", "conduction_bottom_at": "Γ", "valence_spin_splitting_meV": 0, "valence_spin_splitting_coefficient_α_eV_Å": 0, "conduction_spin_splitting_meV": 0, "conduction_spin_splitting_coefficient_α_eV_Å": 0}, "ground_state": {"method": "r²SCAN", "program": "dft", "energy_above_hull_meV_per_atom": 29, "magnetic_order": "none"}, "notes_on_the_results": {"notes": ["Without the coupling, neither edge is a threefold level that lies clear of the other bands, so no split-off energy is given."]}, "run_times": {"this_property": ["r²SCAN+SOC single point with band energies (8 atoms, 64 k-points, with a search for the band edges over many further k-points): 9 s on 16 vCPUs (AMD EPYC)."]}}